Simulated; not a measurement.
{"formula": "VAl", "space_group": "Cmmm", "property": "magnetic moments under pressure", "method": {"name": "r²SCAN, from cells of slightly less and more volume with the shape and atoms relaxed, at 0 K", "program": "dft", "known_error": "In our tests of r²SCAN on three strongly magnetic metals, the net moment's fall with pressure was within 12% of the measured one in two of them, but three times too small in YFe₂, and in 29 crystals whose d ln m/d ln V was 1 or more, another meta-GGA found no magnetic order in half, and typically differed by a factor of two in the rest."}, "notes": ["r²SCAN can give V, Cr or Mn moments that are too large, or that the real metal lacks, and may then make it far too soft. In one test, on ten metals in which a third or more of the atoms were of those elements and had at least 1 μB, three bulk moduli were 24 to 43% below the measured ones, and the rest within 18%.", "The remaining notes are on the crystal's structure and ground state.", "r²SCAN can give a metal moments that are too large, or that the real one lacks, and can choose the wrong order.", "r²SCAN's large moments on V made several metals' volumes over 5% too large in our tests."], "caution": "The crystal's structure or ground state is in some doubt; see the notes after the results.", "values": {"log_moment_slope_with_log_volume": 3.11, "hydrostatic_bulk_modulus_GPa": 111}, "structure": {"cell": {"a": 3.479, "b": 4.114, "c": 4.062}, "sites": [["V", "2a", 0, 0, 0], ["Al", "2c", 0.5, 0, 0.5]], "relaxed_in": "r²SCAN", "starting_structure": "a calculated one from the Materials Project"}, "ground_state": {"method": "r²SCAN", "program": "dft", "energy_above_hull_meV_per_atom": 40, "magnetic_order": "antiferromagnetic"}, "notes_on_the_results": {"notes": ["With 2% less and more volume (steps of 0.02 in ln V), and the shape and atoms relaxed, in the same magnetic order, the pressure changes by +2.31 and −2.13 GPa, which is a bulk modulus of 111 GPa. Each 1% of volume changes a by 0.41%, b by 0.42% and c by 0.17%.", "The integral of the spin density's size, which is 0.97 μB per atom, changes by −6.39% when squeezed and by +6.05% when stretched, so d ln m/d ln V is 3.11.", "The remaining notes are on the crystal's structure and ground state.", "The crystal lies 40 meV per atom above another structure of this formula, one from OQMD in space group P2_1/m."]}, "run_times": {"this_property": ["r²SCAN relaxation in a fixed cell, 8 runs (4 atoms, 3,840 k-points, spin-polarised, 1 step): 6 to 17 s each on 16 vCPUs, summing to 1.8 min."]}}